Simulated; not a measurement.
{"series": "Films of Ni5Al3 (space group Cmmm) with diffuse faces", "what_changes": "the face and the current's direction", "about": "These values are gathered from the members' own records, and the series may have further members that aren't given here. A pair of members is compared in the methods that have both. The methods disagree on it if two put it in opposite orders, each by more than any stated margin, and it's otherwise too close to tell if one is within that margin. Signs are counted likewise. A percentage is null where the mean size is within the margin. Agreement between methods doesn't show that they're right.", "quantities": [{"quantity": "the resistivity at 10 nm and 295 K, in µΩ cm", "methods_and_checks": ["Plane-wave PAW DFT, on perfect crystals, each at its functional's own 0 K lattice. Each film or square line is a flawless single crystal at 295 K, with the bulk's bands, and with walls that are assumed to scatter every electron diffusely. Grain boundaries, liners, surface states and confinement are left out, so the narrowest widths only show that model's limit. It's solved in the relaxation-time approximation, in which each state takes the transport time of the nearest patch of the Fermi surface in the bulk's full Boltzmann solution for scattering by phonons. A mean is over 192 evenly spread orientations, as for long grains in series. This model passed its lab check on elemental metals' films. With diffuse faces the main method differed from 16 measured rises in resistivity of thin single-crystal films, of 6 elemental metals and nearly all from one laboratory, by 39% on average (12 too low), where our limit for passing is 50%, and gave about half of the one magnet's. It differed from 12 less certain values by a factor of 1.5 on average. An earlier study of this model missed a stricter limit on more films. Lines are unchecked. No compound has a firm check. The indices count a conventional cell whose a, b and c are 6.58, 7.40 and 3.73 Å."], "members": [{"member": "(001), with the current along [110]", "r²SCAN": 23.3, "PBEsol": 23.1, "RPBE": 25.4}, {"member": "(001), with the current at right angles to [110]", "r²SCAN": 22.1, "PBEsol": 22.1, "RPBE": 24.3}, {"member": "(100), with the current along [001]", "r²SCAN": 17.0, "PBEsol": 17.2, "RPBE": 19.1}, {"member": "(100), with the current at right angles to [001]", "r²SCAN": 30.8, "PBEsol": 29.1, "RPBE": 31.4}, {"member": "(010), with the current along [001]", "r²SCAN": 14.2, "PBEsol": 14.7, "RPBE": 16.4}, {"member": "(010), with the current at right angles to [001]", "r²SCAN": 15.0, "PBEsol": 16.0, "RPBE": 17.9}, {"member": "(110), with the current along [001]", "r²SCAN": 16.2, "PBEsol": 16.5, "RPBE": 18.3}, {"member": "(110), with the current at right angles to [001]", "r²SCAN": 21.8, "PBEsol": 21.7, "RPBE": 24.0}, {"member": "(101), with the current along [010]", "r²SCAN": 28.4, "PBEsol": 27.2, "RPBE": 29.7}, {"member": "(101), with the current at right angles to [010]", "r²SCAN": 15.7, "PBEsol": 16.4, "RPBE": 18.4}, {"member": "(011), with the current along [100]", "r²SCAN": 17.1, "PBEsol": 18.0, "RPBE": 20.1}, {"member": "(011), with the current at right angles to [100]", "r²SCAN": 25.7, "PBEsol": 24.8, "RPBE": 27.2}, {"member": "(111), with the current along [1-10]", "r²SCAN": 22.4, "PBEsol": 22.2, "RPBE": 24.5}, {"member": "(111), with the current at right angles to [1-10]", "r²SCAN": 19.7, "PBEsol": 19.7, "RPBE": 21.8}], "agreement": {"margin": 0.2, "all methods": {"on_each_member's_sign": {"agree": 14, "disagree": 0}, "on_each_pair's_order": {"agree": 88, "disagree": 0, "too_close_to_tell": 3}}, "PBEsol against r²SCAN": {"on_each_member's_sign": {"agree": 14, "disagree": 0}, "on_each_pair's_order": {"agree": 88, "disagree": 0, "too_close_to_tell": 3}, "mean_difference": -0.05, "mean_absolute_difference_as_percent_of_the_mean_size": 2.7, "mean_absolute_difference_in_changes_between_members_as_percent_of_their_mean_size": 14.8}, "RPBE against r²SCAN": {"on_each_member's_sign": {"agree": 14, "disagree": 0}, "on_each_pair's_order": {"agree": 88, "disagree": 0, "too_close_to_tell": 3}, "mean_difference": 2.08, "mean_absolute_difference_as_percent_of_the_mean_size": 10.1, "mean_absolute_difference_in_changes_between_members_as_percent_of_their_mean_size": 11.2}}}]}